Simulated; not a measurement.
{"formula": "CsMgUBr6", "space_group": "P-31c", "property": "refractive index and optical absorption", "method": {"name": "r²SCAN+U by independent particles, moved to HSE06's gap, without excitons, local fields, phonons or spin–orbit coupling", "program": "dft", "known_error": "We have no test on magnets, and in our tests on 54 other crystals with direct gaps over 1.2 eV, it missed the refractive index measured below the gap by 3% on average."}, "notes": ["In a magnet one shift for all transitions is crude, and those within an ion's own shell, which colour many such crystals, are missing. With uranium, spin–orbit coupling could lower the edge by anything from almost nothing to about 1.2 eV, and no value from this spectrum is corrected for that. If p, d or f levels of uranium form a band edge, spin–orbit coupling mixes them, which can brighten a weak or forbidden transition, though not one that parity forbids. r²SCAN+U misplaces the f levels of uranium, so the transitions from or to them are unreliable.", "Spin–orbit coupling, which is left out, splits a partly filled f shell, and may change the gap and this spectrum markedly.", "The onsets share the error of HSE06's gap. We have no test on such magnets, and in our tests on four magnetic dioxides of actinides HSE06 missed the measured gap by 0.3 eV on average.", "The remaining notes are on the crystal's structure and ground state.", "The ground state's moments on uranium are the spins alone, without the orbital moments that spin–orbit coupling brings. The real moments on uranium, and their order, may be quite different, or they may vanish.", "In our tests on UO₂, CeO₂ and CeF₃, the gap in r²SCAN+U was about 1 to 3 eV too narrow (against the measured gaps in Chen and Kaltsoyannis, J. Phys. Chem. C 126, 11426, 2022; Lukens et al., Chemical Science, 2023; and Itoh et al., Journal of Luminescence, 2009).", "With spin–orbit coupling a gap in r²SCAN+U is usually too narrow, so it needn't be nearer the real one than the gap without.", "r²SCAN+U can choose the wrong magnetic order, or give one to a crystal that really has none."], "caution": "The crystal's structure or ground state is in some doubt; see the notes after the results.", "values": {"refractive_index_at_long_wavelengths": 1.72, "electronic_permittivity": 2.94, "refractive_index_at_589_nm": 1.76, "refractive_index_at_589_nm_by_polarisation": {"across c": 1.77, "along c": 1.74}, "birefringence_at_long_wavelengths": 0.024, "birefringence_at_589_nm": 0.033, "abbe_number": 17, "onset_of_direct_absorption_at_1_per_μm_eV": 3.01, "onset_above_band_gap_eV": 0.0, "onset_of_direct_absorption_at_10_per_μm_eV": 3.59, "direct_absorption_at_589_nm_per_μm": 0, "efficiency_of_an_ideal_solar_cell_0.5_μm_thick_by_direct_absorption_percent": 4.0}, "structure": {"cell": {"a": 7.302, "c": 16.185}, "sites": [["Cs", "2b", 0, 0, 0], ["Mg", "2c", "1/3", "2/3", 0.25], ["U", "2d", "2/3", "1/3", 0.25], ["Br", "12i", 0.0239, 0.3811, 0.1513]], "relaxed_in": "r²SCAN+U (U = 1 eV on uranium)", "starting_structure": "a calculated one from the Alexandria database"}, "ground_state": {"method": "r²SCAN+U", "program": "dft", "energy_above_hull_meV_per_atom": 40, "magnetic_order": "ferromagnetic", "kind_of_order_is_decided_in_this_method": false}, "notes_on_the_results": {"notes": ["Every transition is moved up by 0.50 eV, which makes the least direct gap 3.01 eV, as in HSE06. That is also its band gap.", "The transition across r²SCAN+U's least direct gap, at K, is weak: its Kane energy 2|p|²/m is 0.15 eV, as a mean over polarisations (0.17 across c and 0.12 along c). Several states lie at each end, and the Kane energy is summed over those at one end. The first transition at that point whose mean Kane energy is 1 eV or more lies 2.87 eV higher.", "The polarisations' onsets lie close together: their spread, from where one reaches 1 per μm to where all do, is 0.01 eV.", "Up to 10 eV, the mean ε₂, smoothed by 0.1 eV, has peaks of 0.73 at 3.6 eV and 4.4 at 8.4 eV.", "Sunlight (AM1.5G) offers 1.8 mA/cm² above the band gap of 3.01 eV, of which a film 500 nm thick on a mirror, with no reflection at its front, absorbs 1.6. With only the radiative loss of a perfect absorber with that gap, a film's efficiency would be 4.0%.", "The remaining notes are on the crystal's structure and ground state.", "The magnetic order is undecided, since the lowest states are too close to rank with confidence. The spins lie 7.3 Å or more apart and hardly couple, so they would be paramagnetic at all but the lowest temperatures."]}, "run_times": {"this_property": ["HSE06 single point with band energies (18 atoms, 12 k-points, bands at 5 k-points, spin-polarised): 9.8 min on 16 vCPUs (Intel Xeon).", "HSE06 single point with band energies (18 atoms, 12 k-points, bands at 5 k-points, spin-polarised): 5.9 min on 32 vCPUs (Intel Xeon).", "PBEsol+U single point, 6 runs (18 atoms, 4 k-points, spin-polarised): 12 s to 3.7 min each on 4 vCPUs (Intel Xeon), summing to 14 min.", "PBEsol+U search for the lowest filling of the orbitals (18 atoms, 4 k-points, spin-polarised, light settings): 5.9 min on 4 vCPUs (Intel Xeon).", "r²SCAN+U single point with independent-particle optics, 2 runs (18 atoms, 75 k-points, spin-polarised): 70 s (1 k-point for the optics, 72 empty bands) and 31 min (148 empty bands, k·p interpolation between the k-points) on 16 vCPUs (Intel Xeon).", "Together these used 16 vCPU-hours."]}}